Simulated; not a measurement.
{"formula": "K3NpO2F5", "space_group": "I4_1/amd", "property": "magnetic ground state among collinear orders", "method": {"name": "r²SCAN", "program": "dft", "known_error": "On compounds of Ce, Yb and the actinides in our tests, it told rightly whether a magnet has a net moment or is an antiferromagnet in 29 of 41, and gave moments to 30 of 43 that have no magnetic order."}, "notes": ["The moments are spins alone, and a site's is that within a sphere whose radius is about 0.4 of its atom's shortest bond.", "The values with spin–orbit coupling rest on a further run, with no atom moved and the spins started along c. All the others leave it out. A small change in an actinide's spin doesn't show that the coupling matters little.", "A partly filled 5f shell has several states in r²SCAN, and a calculation can end in one that is up to 0.1 eV per atom above the lowest, with another gap and another ranking of the magnetic orders.", "The moments on neptunium are the spins alone, without the orbital moment, which opposes the spin and is usually as large or larger. The real moments on neptunium, and their order, may be quite different, or they may vanish.", "r²SCAN puts the filled 5f levels of neptunium too high and the empty ones too low, so the real gap may be much wider than r²SCAN's, as it was by 1.5 to 2 eV in our tests of three dioxides.", "With spin–orbit coupling a gap in r²SCAN is usually too narrow, so it needn't be nearer the real one than the gap without."], "caution": "Some of these results are doubtful; see the notes after them.", "values": {"magnetic_order": "ferromagnetic", "kind_of_order_is_decided_in_this_method": false, "net_moment_μB_per_formula_unit": 1.0, "magnetisation_T": 0.061, "site_moments_μB": {"Np": 0.8, "O": -0.04}, "with_spin_orbit": {"sizes_of_spin_moments_μB": {"Np": 0.72}, "net_spin_moment_μB_per_formula_unit": 0.91}, "without_it_on_the_same_k_points": {"sizes_of_spin_moments_μB": {"Np": 0.8}, "net_spin_moment_μB_per_formula_unit": 1.0}}, "structure": {"origin_choice": 2, "cell": {"a": 9.171, "c": 18.069}, "sites": [["K", "4a", 0, 0.75, 0.125], ["K", "4b", 0, 0.25, 0.375], ["K", "16f", 0.2067, 0, 0], ["Np", "8e", 0, 0.25, 0.1475], ["O", "16h", 0, 0.0542, 0.6014], ["F", "8e", 0, 0.25, 0.0196], ["F", "16h", 0, 0.0184, 0.1032], ["F", "16h", 0, 0.1023, 0.2458]], "relaxed_in": "r²SCAN", "starting_structure": "a calculated one from the Materials Project"}, "ground_state": {"method": "r²SCAN", "program": "dft", "energy_above_hull_meV_per_atom": 0}, "notes_on_the_results": {"notes": ["By their coarse meshes of k-points, the list's energies can be several meV off.", "The magnetic order is undecided, since the lowest states are too close to rank with confidence. One of them has opposed spins and no net moment, and the values are for another.", "This is the lowest state found from eight collinear starts. The list's distances and energies, per Np, are from rougher runs with fewer k-points, on the structure relaxed from parallel spins. The list leaves out further states, from +41 up.", "The ground state's band edges weren't searched for again with spin–orbit coupling, so its gap with that may be too wide."]}}